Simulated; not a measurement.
{"formula": "YAgO2", "space_group": "Pnma", "property": "band gap", "method": {"name": "HSE06, without phonons or spin–orbit coupling, but for the values that name the coupling", "program": "dft", "known_error": "In our tests on 80 compounds of Cu or Ag, HSE06 missed the measured gap by 0.35 eV on average, and was usually too narrow."}, "caution": "The crystal's structure or ground state is in some doubt; see the notes after the results.", "structure": {"cell": {"a": 11.474, "b": 3.489, "c": 5.882}, "sites": [["Ag", "4c", 0.096, 0.25, 0.0034], ["Y", "4c", 0.3615, 0.25, 0.0006], ["O", "4c", 0.0437, 0.25, 0.6627], ["O", "4c", 0.214, 0.25, 0.2825]], "relaxed_in": "r²SCAN", "starting_structure": "a calculated one from the Open Quantum Materials Database"}, "values": {"band_gap_eV": 2.94, "gap_type": "direct", "valence_top_at": "Γ", "conduction_bottom_at": "Γ", "least_direct_gap_eV": 2.94, "band_gap_with_spin_orbit_eV": 2.94}, "ground_state": {"method": "r²SCAN", "program": "dft", "energy_above_hull_meV_per_atom": 57, "band_gap_eV": 2.09, "magnetic_order": "none"}, "notes_on_the_results": {"notes": ["Spin–orbit coupling doesn't change the gap in r²SCAN on this structure, and so is taken not to change HSE06's.", "The remaining notes are on the crystal's structure and ground state.", "The crystal's relaxation began in space group P2_12_12_1 with 16 atoms in the primitive cell, and ended within 0.03 Å of the higher symmetry of space group Pnma.", "The crystal lies 57 meV per atom above another structure of this formula, one from the Materials Project in space group P6_3/mmc."]}, "run_times": {"this_property": ["HSE06 single point with band energies (16 atoms, 40 k-points, bands at 3 k-points): 19 s on 16 vCPUs (AMD EPYC).", "r²SCAN+SOC single point with band energies (16 atoms, 48 k-points, with a search for the band edges over many further k-points): 15 s on 16 vCPUs (AMD EPYC).", "Together these used 9.1 vCPU-minutes.", "Of these, the runs added for a study of the band edges with spin–orbit coupling (methods run: r²SCAN+SOC) used 4.0 vCPU-minutes.", "A calculation may also rest on runs that weren't added for it."]}}